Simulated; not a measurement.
{"formula": "Ba2YInSe5", "space_group": "Cmc2_1", "property": "the gap in a hybrid made for molecules, with unscreened exchange at long range", "method": {"name": "a long-range corrected hybrid, starting from the crystal as relaxed in r²SCAN+rVV10", "program": "dft", "settings": {"hybrid": "CAM-B3LYP"}, "run_in": "CAM-B3LYP", "as_run": ["The DFT code calculated the crystal as relaxed in r²SCAN+rVV10, with no atom moved, in CAM-B3LYP, which has 19% exact exchange at short range and 65% at long range, with parameters fitted to molecules."], "in_general": "CAM-B3LYP (Yanai et al., 2004) and LC-ωPBE (Vydrov and Scuseria, 2006) lack a crystal's screening. Spin–orbit coupling and zero-point motion are left out. Allowing for those, in our tests CAM-B3LYP's gaps were 1 to 3 eV too wide in semiconductors and main-group oxides, and LC-ωPBE's 4 to 5, reaching 5 and 7 with partly filled d shells. CAM-B3LYP was within about 1 eV in alkali halides and alkaline-earth fluorides. The DFT code gives the levels and the moments. Our own scripts find the band edges, taking levels between the k-mesh's points from a like hybrid of shorter range."}, "notes": ["The DFT code calculated the crystal as relaxed in r²SCAN+rVV10, with no atom moved, in CAM-B3LYP, which has 19% exact exchange at short range and 65% at long range, with parameters fitted to molecules."], "structure": {"cell": {"a": 4.27, "b": 18.811, "c": 13.322}, "sites": [["Ba", "4a", 0, 0.1172, 0], ["Ba", "4a", 0, 0.1325, 0.3679], ["Y", "4a", 0, 0.2107, 0.6639], ["In", "4a", 0, 0.4482, 0.2449], ["Se", "4a", 0, 0.05, 0.6314], ["Se", "4a", 0, 0.291, 0.0238], ["Se", "4a", 0, 0.3129, 0.3127], ["Se", "4a", 0, 0.3568, 0.6813], ["Se", "4a", 0, 0.4948, 0.9163]], "relaxed_in": "r²SCAN+rVV10", "starting_structure": "a measured one from the Crystallography Open Database"}, "values": {"band_gap_by_CAM-B3LYP_in_eV": 4.56}, "notes_on_the_results": {"notes": ["Band gap (CAM-B3LYP): 4.56 eV, direct, at Γ. r²SCAN+rVV10's own gap is 1.58 eV, and direct."]}, "run_times": {"this_calculation": ["CAM-B3LYP single point (18 atoms, 20 k-points): 3.0 min on 32 vCPUs (Intel Xeon).", "The DFT code, double-range-separated hybrid single point with band energies (18 atoms, 20 k-points, bands at 2 k-points): 4.0 min on 32 vCPUs (AMD EPYC).", "Together these used 3.8 vCPU-hours."]}}